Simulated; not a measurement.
{"formula": "C15H13IN2OS", "space_group": "P-1", "property": "effective masses", "method": {"name": "r²SCAN+rVV10 without spin–orbit coupling or phonons, as the bare bands' conductivity masses, averaged over each edge's carriers at 300 K", "program": "The DFT code and BoltzTraP2 26.3.1"}, "notes": ["A carrier's mass is the harmonic mean over directions.", "The distance to the next band is the least at one k-point, among the states within 0.1 eV of the edge.", "Spin–orbit coupling on its heavy atoms can change the masses markedly.", "Coordinates of k are in the reciprocal axes of the conventional cell.", "The remaining notes are on the crystal's structure and ground state.", "In a crystal of molecules, the gap in r²SCAN+rVV10 was typically 35 to 45% narrower than by G₀W₀ in our tests."], "values": {"electron_mass_mₑ": 5.1, "electron_masses_by_direction_mₑ": {"at 13° from a": 2.8, "at 14° from c": 5.6, "at 8° from the normal to the ac plane": 22}, "electron_density_of_states_mass_mₑ": 4.7, "effective_density_of_conduction_states_at_300_K_per_cm3": 2.5e+20, "conduction_bottom_at": "zone-boundary point k = (0.5, 0.5, 0.5)", "distance_to_the_next_conduction_band_eV": 0.09, "hole_mass_mₑ": 7.0, "hole_masses_by_direction_mₑ": {"at 9° from the normal to the ac plane": 4.1, "at 15° from a": 7.3, "at 14° from c": 22}, "hole_density_of_states_mass_mₑ": 6.4, "effective_density_of_valence_states_at_300_K_per_cm3": 4.1e+20, "valence_top_at": "Γ", "distance_to_the_next_valence_band_eV": 0.06}, "structure": {"cell": {"a": 6.394, "b": 9.874, "c": 11.503, "alpha": 79.1, "beta": 89.07, "gamma": 90.51}, "sites": [["C", "2i", 0.0139, 0.1232, 0.3306], ["C", "2i", 0.0177, 0.6183, 0.8102], ["C", "2i", 0.036, 0.7822, 0.2086], ["C", "2i", 0.0518, 0.6493, 0.4079], ["C", "2i", 0.1392, 0.2988, 0.5641], ["C", "2i", 0.1375, 0.6862, 0.2935], ["C", "2i", 0.1519, 0.2999, 0.1743], ["C", "2i", 0.1549, 0.1672, 0.7606], ["C", "2i", 0.1676, 0.1701, 0.2454], ["C", "2i", 0.1594, 0.7974, 0.6529], ["C", "2i", 0.1733, 0.6653, 0.7246], ["C", "2i", 0.2468, 0.2079, 0.649], ["C", "2i", 0.3246, 0.8578, 0.5637], ["C", "2i", 0.3501, 0.574, 0.7085], ["C", "2i", 0.4136, 0.5973, 0.1731], ["H", "2i", 0.0242, 0.0203, 0.3836], ["H", "2i", 0.0267, 0.5157, 0.8641], ["H", "2i", 0.1039, 0.8156, 0.1214], ["H", "2i", 0.1376, 0.5804, 0.4745], ["H", "2i", 0.2066, 0.3298, 0.4759], ["H", "2i", 0.27, 0.3365, 0.1066], ["H", "2i", 0.2979, 0.1043, 0.2329], ["H", "2i", 0.3079, 0.9694, 0.5414], ["H", "2i", 0.3099, 0.8167, 0.4824], ["H", "2i", 0.3658, 0.5152, 0.8897], ["H", "2i", 0.3975, 0.1686, 0.6283], ["H", "2i", 0.3908, 0.5634, 0.3481], ["H", "2i", 0.4821, 0.8341, 0.596], ["O", "2i", 0.4305, 0.5708, 0.611], ["N", "2i", 0.3256, 0.6212, 0.2739], ["N", "2i", 0.4178, 0.4916, 0.8116], ["S", "2i", 0.3388, 0.6606, 0.035], ["I", "2i", 0.3043, 0.0203, 0.8867]], "relaxed_in": "r²SCAN+rVV10", "starting_structure": "a measured one from the Crystallography Open Database"}, "ground_state": {"method": "r²SCAN+rVV10", "program": "dft", "energy_above_hull_meV_per_atom": 216, "magnetic_order": "none"}, "notes_on_the_results": {"notes": ["The remaining notes are on the crystal's structure and ground state.", "Its volume ends 6% smaller than in the measured structure from which it began. The calculation leaves out thermal and zero-point expansion."], "on_the_method": {"known_error": "We have no test on crystals of molecules or on bands as narrow as its electrons' and holes', whose masses depend strongly on the functional, and whose real carriers often hop as small polarons."}}, "run_times": {"this_property": ["r²SCAN+rVV10 single point with band energies, 5 runs (66 atoms, 18 k-points): from 22 s (bands at 46 k-points) to 2.4 min (bands at 320 k-points) on 16 vCPUs, summing to 4.8 min.", "BoltzTraP2, band interpolation and Boltzmann transport (66 atoms, 5 bands, 377 irreducible k-points): 4 s on 4 vCPUs (Intel Xeon).", "Together these used 78 vCPU-minutes."]}}